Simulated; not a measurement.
{"formula": "Sc4SiC2Sb", "space_group": "P-6m2", "property": "optical response and colour of a metal", "method": {"name": "r²SCAN", "program": "dft", "known_error": "In our tests on 21 metals, its reflectance near 633 nm missed the measured one by 4 percentage points in the median, but by 19 to 28 in copper, TiN and AuAl₂, and in an earlier test by 38 in VN."}, "notes": ["The spectrum is that of independent particles, without local fields or spin–orbit coupling. The free electrons' damping isn't calculated, but taken as 0.1 eV. The transitions between bands are smeared by 0.1 eV, and their lifetimes, which would smooth peaks and dips, are left out.", "A reflectance is a flat surface's at normal incidence, and the colour is that of its mirror reflection in daylight. They and ε are means over polarisations. The film is free-standing and has that mean ε, and the sunlight is AM1.5G. The sphere is far smaller than the wavelength, and a value for a range is a mean over photon energy.", "The lowest plasmon is taken as the first energy at which ε₁ rises through zero with an ε₂ under 2, or under 5 if that zero is sharp. The strongest peak of energy loss can lie far higher. Over 8 eV ε₁ often grazes zero, so the plasmon can be many eV wide, and another zero could have counted. Its energy hasn't been tested against measurement."], "structure": {"cell": {"a": 3.367, "c": 14.015}, "sites": [["Sc", "2g", 0, 0, 0.3261], ["Sc", "2h", "1/3", "2/3", 0.1523], ["Si", "1a", 0, 0, 0], ["C", "2i", "2/3", "1/3", 0.2442], ["Sb", "1d", "1/3", "2/3", 0.5]], "relaxed_in": "r²SCAN", "starting_structure": "a calculated one from the Open Quantum Materials Database"}, "values": {"unscreened_plasma_energy_of_free_electrons_eV": 4.78, "least_unscreened_plasma_energy_over_polarisations_eV": 1.04, "polarisation_of_plasmon_and_onset": "across c", "lowest_plasmon_eV": 14.33, "interband_onset_eV": null, "reflectance_percent": {"450 nm": 47, "550 nm": 53, "633 nm": 56, "650 nm": 56}, "permittivity_at_633_nm": {"ε1": -1.4, "ε2": 16}, "interband_ε2": {"0.5 eV": 14, "0.75 eV": 12, "1 eV": 8.2, "1.25 eV": 17, "1.5 eV": 24, "2 eV": 15, "3 eV": 9.1, "5 eV": 8.2}, "plasmonic_quality_−ε1/ε2_at_633_nm": 0.09, "colour_CIELAB": {"L*": 78, "a*": 1, "b*": 6, "C*": 6}, "sunlight_absorbed_by_an_opaque_piece_percent": 46, "daylight_through_a_10_nm_film_percent": 32, "width_of_hyperbolic_range_eV": 0.42, "absorption_of_a_small_sphere_in_water_um2_per_um3": {"400 to 700 nm": 19, "700 to 1350 nm": 4.9}, "mean_interband_ε2_from_800_to_2500_nm": 14}, "ground_state": {"method": "r²SCAN", "program": "dft", "energy_above_hull_meV_per_atom": 61, "magnetic_order": "none"}, "notes_on_the_results": {"notes": ["The free electrons' plasma energy is 4.78 eV (5.8 across c and 1.0 along c). The plasmon is given for light polarised across c, where the crystal conducts best. That polarisation's ε₁ first rises through zero at 1.13 eV, but with an ε₂ of 14 that is too damped to count as a plasmon. The lowest zero that is sharp, or has little loss, is the plasmon at 14.33 eV.", "Up to 8 eV, the mean ε₂ of the transitions between bands has local peaks of 25 at 1.6 eV and 10 at 4.4 eV. For light polarised across c, the ε₂ of the transitions between bands is already over 1 at 0.3 eV, the lowest energy that is looked at, so no onset is given. A clear window, in which it stays under 1 just above the plasmon, is looked for only where the plasmon lies under 5 eV.", "At 633 nm, by axis, ε is −8.4 + 17i across c and 13 + 13i along c. Depending on the polarisation, it reflects 63% across c and 42% along c, a contrast of 21 points.", "Between 0.5 and 5 eV, a small sphere of it in water absorbs with its most prominent peak at 3.64 eV, where its cross-section for each volume is 36 μm² per μm³ and ε is 0.13 + 7.1i for the polarisation that absorbs most. By 5 eV that cross-section has risen further, to 56. The sphere's plasmon needs ε₁ near −3.5 and a small ε₂.", "From 0.59 eV to 1.01 eV the crystal is hyperbolic: ε₁ is negative for one polarisation and positive for another, and in both larger in size than ε₂. The loss matters least at 0.69 eV, where ε is −47 + 25i across c and 12 + 6.3i along c. Its lower end is set by the positive ε₁, and just beyond it ε is 10 + 10i along c. Its upper end is set by the negative ε₁, and just beyond it ε is −12 + 12i across c."]}, "run_times": {"this_property": ["r²SCAN single point with independent-particle optics (8 atoms, 507 k-points, 99 bands, k·p interpolation between the k-points): 69 s on 4 vCPUs (AMD EPYC)."]}}